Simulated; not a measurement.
{"formula": "Fr2Ag2HfSe4", "space_group": "C222", "property": "band gap", "method": {"name": "HSE06, without phonons or spin–orbit coupling, but for the values that name the coupling", "program": "dft", "known_error": "In our tests on nine compounds of Cu with an early transition metal, HSE06 was usually too wide, by 0.3 eV on average, and in two such oxides of Ag it was within 0.25."}, "notes": ["The change that spin–orbit coupling makes to the gap is from HSE06 made self-consistent with it.", "Coordinates of k are in the reciprocal axes of the conventional cell.", "The remaining notes are on the crystal's structure and ground state.", "Nearly all the compounds of Fr from which the hull is built are copies of like elements' compounds, so a missing competing phase is likelier than usual."], "values": {"band_gap_eV": 2.59, "gap_type": "indirect", "valence_top_at": "zone-boundary point k = (0.5, 0.5, 0.5)", "conduction_bottom_at": "Γ", "least_direct_gap_eV": 3.02, "least_direct_gap_at": "Γ", "band_gap_with_spin_orbit_eV": 2.57, "least_direct_gap_with_spin_orbit_eV": 2.98}, "structure": {"cell": {"a": 6.302, "b": 14.491, "c": 6.292}, "sites": [["Fr", "4k", 0.25, 0.25, 0.2705], ["Ag", "2a", 0, 0, 0], ["Ag", "2c", 0.5, 0, 0.5], ["Hf", "2b", 0, 0.5, 0], ["Se", "8l", 0.2306, 0.3976, 0.7712]], "relaxed_in": "r²SCAN+rVV10", "starting_structure": "a guess, made by putting other elements into another crystal's structure, with its cell estimated from like compounds, by learned potentials and a fit to DFT's volumes"}, "ground_state": {"method": "r²SCAN+rVV10", "program": "dft", "energy_above_hull_meV_per_atom": 0, "band_gap_eV": 2.13, "band_gap_with_spin_orbit_eV": 2.12, "magnetic_order": "none"}, "run_times": {"this_property": ["HSE06 single point with band energies, 2 runs (9 atoms): 27 s (3×3×3 k-mesh, bands at 2 k-points) and 31 s (36 k-points, bands at 3 k-points) on 32 vCPUs (Intel Xeon).", "HSE06+SOC single point with band energies (9 atoms, 3×3×3 k-mesh, bands at 2 k-points): 14 min on 32 vCPUs (Intel Xeon).", "Together these used 8.1 vCPU-hours."]}}